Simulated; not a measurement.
{"formula": "CaFe4Sb12", "space_group": "Im-3", "property": "relaxed structure and ground state", "method": {"name": "optB88-vdW", "program": "VASP 6.6.1", "in_general": "The crystal is relaxed with density functional theory in VASP, a plane-wave PAW code, using optB88-vdW, a nonlocal van der Waals functional, with spin. DFT starts from a learned potential's guess (PET-MAD or PET-OMat) where that lies near the starting structure, and from the starting structure too where the guess goes far. A few collinear magnetic orders are tried wherever a moment survives, and the relaxation keeps the starting symmetry unless such an order lowers it. All this is at 0 K, for perfectly ordered crystals, without zero-point energy, spin–orbit coupling or a Hubbard U. VASP gives the energies, forces and stresses, and our own optimiser moves the atoms and the cell, with the stress corrected for the finite cutoff.", "caveats": ["This functional's exchange is a GGA's, which makes a magnetic insulator's gap far too narrow, or closes it. In our test rev-vdW-DF2 gave NiCl₂ 1.0 eV, where HSE06 gave 4.2."]}, "notes": ["This functional's exchange is a GGA's, which makes a magnetic insulator's gap far too narrow, or closes it. In our test rev-vdW-DF2 gave NiCl₂ 1.0 eV, where HSE06 gave 4.2."], "values": {"volume_Å3_per_atom": 23.01, "density_g_per_cm3": 7.32, "formation_energy_eV_per_atom": -0.14, "band_gap_eV": 0.0, "magnetic_order": "ferromagnetic", "net_spin_moment_μB_per_formula_unit": 1.96, "largest_atomic_spin_moment_μB": 0.6}, "structure": {"cell": {"a": 9.214}, "sites": [["Ca", "2a", 0, 0, 0], ["Fe", "8c", 0.25, 0.25, 0.25], ["Sb", "24g", 0, 0.1609, 0.3338]], "relaxed_in": "optB88-vdW", "starting_structure": "a calculated one from the Materials Project", "before_relaxation": {"space_group": "Im-3", "cell": {"a": 9.159}, "sites": [["Ca", "2a", 0, 0, 0], ["Fe", "8c", 0.25, 0.25, 0.25], ["Sb", "24g", 0, 0.1606, 0.3349]]}}, "notes_on_the_results": {"notes": ["Relaxed CaFe₄Sb₁₂: space group Im-3, 17 atoms in the primitive cell, 23.01 Å³ per atom, 7.32 g/cm³", "Neighbours: Ca has 12 Sb at 3.41 Å [distorted icosahedron]. Fe has 6 Sb at 2.56 Å [octahedron, angles 85 to 95°]. Sb has 2 Fe at 2.56 Å (128° apart), 2 Sb at 2.97 and 3.06 Å and 1 Ca at 3.41 Å. The shortest Ca–Fe distance is 3.99 Å.", "Formation energy: −0.140 eV per atom, from fcc Ca (space group Fm-3m), ferromagnetic bcc Fe (space group Im-3m) and rhombohedral Sb (space group R-3m).", "Magnetism: ferromagnetic, with a net moment of 1.96 μB per formula unit (μ₀M = 0.058 T). The moments within atomic spheres, whose radii are about 0.4 of each atom's shortest bond and so grow with it, are Ca −0.04, Fe 0.60 μB.", "This is the lowest state found from ten collinear starts. On the structure relaxed from parallel spins, rougher runs with fewer k-points give the states these energies in meV per Fe, by the share of Fe–Fe pairs that are opposed: parallel, 0; 1/3 at 4.61 Å and 2/3 at 6.52 Å (0.7 μB on Fe), +7.1; all at 4.61 Å and none at 6.52 Å (0.8 μB on Fe), +12.0; 1/3 at 4.61 Å and half at 6.52 Å, +16.3. With each relaxed and with the full k-points, the best other state lies 7.7 meV per Fe higher. The list leaves out further states, from +17.4 up.", "Band gap (optB88-vdW): none, so it is a metal. The density of states at the Fermi level, averaged over about 0.1 eV, is 0.77 per eV per atom. Its spin polarisation is 99%, in favour of the minority spin. It isn't a half-metal: the majority spin has a gap of 0.23 eV, but the Fermi level lies 0.19 eV below it."]}, "run_times": {"this_calculation": ["VASP, optB88-vdW single point, 16 runs: from 89 s (17 atoms, 3×3×3 k-mesh, spin-polarised, light settings) to 48 min (34 atoms, 54 k-points, spin-polarised) on 32 vCPUs, summing to 4.3 h.", "The learned potential PET-OMat, finite-difference Hessian to precondition DFT's relaxation, 6 runs: from 9 s (17 atoms) to 14 s (34 atoms) on 4 vCPUs (AMD EPYC), summing to 70 s.", "VASP, optB88-vdW relaxation, 6 runs (spin-polarised): from 8.1 min (17 atoms, 4×4×4 k-mesh, 3 steps) to 3.1 h (34 atoms, 3×3×3 k-mesh, 7 steps) on 32 vCPUs, summing to 9.9 h.", "VASP, optB88-vdW single point with band energies (17 atoms, 108 k-points, bands at 34 k-points, spin-polarised): 30 min on 32 vCPUs (Intel Xeon).", "Together these used 470 vCPU-hours."]}}